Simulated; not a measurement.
{"material": "amorphous Ti₇₅Nb₂₀Ge₅ oxide", "family": "optical oxide films and glasses", "design": {"base": "Ti", "second": "Ge", "second_percent": 5, "third": "Nb", "third_percent": 20, "fourth": null, "fourth_percent": 0}, "nominal_atomic_percent": {"Ge": 1.61, "Nb": 6.45, "O": 67.74, "Ti": 24.19}, "method": "One cell of this glass, which learned potentials quenched from the melt and DFT then relaxed. One cell's values scatter about the glass's. Springs kept the hot anions from pairing. So fast a quench leaves more disorder than a real glass has, and the composition may really crystallise or unmix. VASP then calculated the cells in r²SCAN+rVV10 at one k-point, without spin. A cell counts as relaxed if no force is over 0.15 eV/Å. A learned potential proposes how the ions follow a strain or a field, and directions in which it slides are pinned. That can leave one cell's modulus a fifth too high. The moduli are Voigt's averages, an upper bound. Neighbours are counted within 1.32 times the cation's usual distance to its three nearest anions, and their means are over the cations. The mean bond length averages each kind of bond's median. The formation energy is from the elements' crystals and molecules, whose runs had their own cutoff and k-meshes, with no correction. The electrons' responses are plain r²SCAN's. The spectrum is of independent electrons on a finer mesh, with the empty bands raised by HSE06's shift. Tauc's line is fitted where α is 30,000 to 200,000 per cm, and no gap is given where it ends well below the cells' lowest transitions. The index is at 633 nm, from ε∞ in a finite field, with that spectrum's dispersion.", "check_against_measurements": {"summary": "Against measurements on dense films and bulk glasses of oxides and oxynitrides, this method's mean error, and its root-mean-square error in a change, were: density 1% low and 5% (45 cases); Young's modulus 18% low and 21% (29 cases); index 1% high and 3% (34 cases); dielectric constant κ 3% low and 37% (76 cases); Tauc gap 13% low and 23% (31 cases, and 1 with no value). Over amorphous materials of all sorts, they were 1% high and 2% for 50 bond lengths, and 1% high and 13% for 53 coordination numbers. No formation energy or thermal conductivity was compared.", "properties": {"density": {"bar": "met", "least_change_taken_as_resolved": "12%"}, "Young's modulus": {"bar": "missed, with an error in a change of 21% (23% among films), against a bar of 11% and 64% for predicting no change", "least_change_taken_as_resolved": "26%"}, "refractive index": {"bar": "missed, with an error in a change of 4.1% among films, against a bar of 3.5% and 19% for predicting no change", "least_change_taken_as_resolved": "7%"}, "dielectric constant κ": {"bar": "missed, with an error in a change of 37% (45% among films), against a bar of 15% and 90% for predicting no change", "least_change_taken_as_resolved": "57%"}, "Tauc gap": {"bar": "missed, with an error in a change of 23%, against a bar of 9% and 39% for predicting no change", "least_change_taken_as_resolved": "26%"}, "mean bond length": {"bar": "missed, with an error in a change of 2.7% among films, against a bar of 2% and 22% for predicting no change", "least_change_taken_as_resolved": "4%"}, "mean coordination number": {"bar": "missed, with an error in a change of 13% (15% among films), against a bar of 10% and 69% for predicting no change", "least_change_taken_as_resolved": "17%"}}}, "atoms_in_the_cell": {"Ge": 1, "Nb": 8, "O": 70, "Ti": 24}, "density_g_per_cm3": 3.999, "youngs_modulus_gpa": 96.787, "mean_coordination": 5.576, "mean_bond_length_angstrom": 1.94, "formation_energy_ev_per_atom": -3.12, "static_dielectric_constant": 29.221, "refractive_index": 2.323, "tauc_gap_ev": 4.068, "bulk_modulus_gpa": 67.692, "shear_modulus_gpa": 38.356, "electronic_dielectric_constant": 5.08, "hse06_gap_between_levels_at_gamma_ev": 4.027, "failures": [], "structure_from_the_learned_potential": {"cubic_cell_side_angstrom": 10.854, "positions_angstrom": {"Ge": [[2.352, 8.309, 7.901]], "Nb": [[3.732, 10.331, 5.104], [5.454, 4.012, 5.346], [8.682, 0.2, 3.753], [8.516, 0.601, 8.749], [9.809, 4.476, 10.507], [0.14, 3.895, 4.691], [5.831, 2.538, 10.455], [0.213, 2.553, 1.854]], "O": [[9.807, 7.144, 7.379], [4.776, 0.464, 6.281], [7.369, 1.001, 5.077], [4.991, 1.572, 1.205], [1.153, 9.232, 0.922], [0.872, 2.244, 3.715], [0.774, 9.021, 7.804], [2.539, 6.956, 6.711], [10.713, 4.257, 2.837], [2.727, 7.693, 9.482], [7.062, 3.726, 4.224], [7.854, 7.477, 8.993], [5.956, 4.065, 9.495], [5.198, 6.441, 8.586], [10.084, 0.044, 4.979], [10.468, 8.822, 10.056], [7.088, 1.169, 2.553], [10.383, 7.708, 2.699], [9.331, 3.116, 0.887], [2.371, 8.946, 3.498], [8.202, 2.038, 7.472], [4.056, 7.664, 1.153], [10.223, 0.791, 9.35], [9.345, 9.994, 7.432], [3.293, 6.534, 3.879], [8.173, 9.816, 9.767], [7.672, 9.453, 4.069], [3.66, 2.865, 10.38], [9.276, 10.002, 2.341], [3.415, 5.544, 0.016], [0.759, 5.931, 4.606], [5.208, 5.302, 2.122], [8.092, 5.176, 10.481], [8.718, 7.199, 4.579], [1.902, 10.361, 5.785], [5.031, 10.197, 3.616], [6.71, 10.735, 7.835], [5.978, 5.967, 5.027], [9.151, 4.945, 5.23], [2.212, 1.893, 1.69], [2.033, 0.358, 10.116], [5.78, 2.914, 6.771], [10.736, 6.13, 10.771], [5.372, 8.909, 9.72], [10.05, 2.725, 5.845], [4.447, 8.53, 5.479], [3.153, 0.931, 3.986], [7.715, 4.931, 7.523], [6.241, 6.774, 0.015], [3.777, 10.341, 1.242], [8.719, 7.855, 0.859], [7.103, 6.955, 2.707], [7.387, 1.582, 10.01], [9.357, 2.039, 3.077], [3.556, 9.554, 7.708], [6.601, 9.514, 1.256], [8.218, 4.884, 2.462], [9.9, 3.798, 8.795], [1.712, 6.982, 1.862], [2.253, 4.438, 8.407], [4.779, 0.852, 9.584], [6.687, 3.479, 1.1], [2.7, 4.244, 2.434], [1.998, 3.689, 5.3], [4.439, 3.127, 4.17], [0.205, 8.27, 5.18], [0.868, 3.624, 0.195], [10.767, 0.856, 1.056], [0.186, 4.929, 6.697], [3.989, 5.004, 6.203]], "Ti": [[7.817, 2.932, 2.54], [6.537, 1.236, 6.531], [10.123, 6.614, 5.726], [2.744, 2.583, 3.525], [2.084, 5.003, 6.728], [9.165, 3.782, 7.088], [2.47, 4.167, 10.199], [3.282, 1.112, 0.398], [3.438, 5.783, 2.024], [5.631, 10.827, 2.089], [1.207, 7.433, 3.602], [6.879, 5.78, 8.927], [6.79, 5.551, 1.334], [4.388, 7.202, 10.099], [4.214, 6.788, 5.373], [7.672, 5.71, 4.087], [8.48, 8.313, 2.887], [7.237, 8.515, 10.72], [2.789, 8.85, 1.711], [0.423, 10.613, 10.586], [9.408, 8.517, 8.539], [10.69, 7.73, 0.803], [0.221, 9.838, 6.108], [5.027, 10.268, 8.552]]}}, "structure_relaxed_by_dft": {"cubic_cell_side_angstrom": 10.86, "positions_angstrom": {"Ge": [[2.354, 8.317, 7.915]], "Nb": [[3.701, 10.322, 5.028], [5.487, 4.014, 5.337], [8.679, 0.196, 3.754], [8.495, 0.579, 8.766], [9.813, 4.458, 10.493], [0.168, 3.913, 4.692], [5.815, 2.544, 10.487], [0.234, 2.546, 1.866]], "O": [[9.782, 7.149, 7.383], [4.744, 0.465, 6.196], [7.371, 1.006, 5.08], [4.986, 1.599, 1.238], [1.162, 9.252, 0.921], [0.9, 2.259, 3.723], [0.77, 9.03, 7.817], [2.568, 6.96, 6.727], [10.676, 4.234, 2.836], [2.716, 7.69, 9.505], [7.096, 3.728, 4.229], [7.849, 7.47, 9.023], [5.956, 4.093, 9.546], [5.188, 6.451, 8.605], [10.073, 0.023, 4.998], [10.459, 8.825, 10.074], [7.12, 1.158, 2.546], [10.407, 7.762, 2.681], [9.328, 3.112, 0.895], [2.405, 8.986, 3.491], [8.182, 2.028, 7.474], [4.064, 7.661, 1.173], [10.196, 0.798, 9.373], [9.321, 9.992, 7.458], [3.292, 6.55, 3.882], [8.144, 9.817, 9.781], [7.663, 9.444, 4.068], [3.667, 2.871, 10.396], [9.272, 10.01, 2.338], [3.41, 5.549, 0.028], [0.698, 5.942, 4.484], [5.194, 5.306, 2.132], [8.099, 5.176, 10.499], [8.766, 7.194, 4.542], [1.904, 10.342, 5.78], [5.041, 10.187, 3.573], [6.665, 10.731, 7.84], [6.005, 5.974, 5.006], [9.162, 4.942, 5.273], [2.226, 1.906, 1.676], [2.004, 0.379, 10.112], [5.784, 2.904, 6.767], [10.734, 6.115, 10.764], [5.374, 8.891, 9.779], [10.106, 2.757, 5.883], [4.448, 8.546, 5.491], [3.158, 0.935, 3.937], [7.662, 4.936, 7.51], [6.236, 6.765, 0.027], [3.807, 10.345, 1.196], [8.733, 7.839, 0.859], [7.116, 6.95, 2.697], [7.352, 1.582, 10.01], [9.374, 2.022, 3.103], [3.567, 9.568, 7.763], [6.641, 9.511, 1.277], [8.227, 4.889, 2.46], [9.897, 3.812, 8.755], [1.712, 7.008, 1.852], [2.275, 4.427, 8.446], [4.76, 0.833, 9.651], [6.686, 3.48, 1.122], [2.652, 4.261, 2.413], [2.037, 3.736, 5.276], [4.463, 3.157, 4.14], [0.235, 8.266, 5.197], [0.843, 3.617, 0.187], [10.762, 0.851, 1.081], [0.29, 5.042, 6.659], [4.046, 5.026, 6.205]], "Ti": [[7.861, 2.939, 2.527], [6.465, 1.198, 6.508], [10.153, 6.608, 5.737], [2.775, 2.612, 3.5], [2.147, 5.004, 6.759], [9.08, 3.714, 7.094], [2.463, 4.166, 10.233], [3.285, 1.098, 0.373], [3.434, 5.799, 2.038], [5.662, 10.845, 2.072], [1.192, 7.468, 3.596], [6.873, 5.767, 8.938], [6.788, 5.535, 1.334], [4.376, 7.181, 10.114], [4.242, 6.806, 5.364], [7.7, 5.716, 4.087], [8.476, 8.325, 2.882], [7.245, 8.486, 10.747], [2.811, 8.867, 1.705], [0.407, 10.62, 10.601], [9.396, 8.505, 8.552], [10.722, 7.723, 0.795], [0.216, 9.845, 6.123], [5.029, 10.24, 8.625]]}}, "run_times": ["melt and quench on the learned potential PET-MAD-S 1.6 (with VASP's single points, to correct its pressure), 6 runs (99 to 103 atoms): 7,793 to 11,191 s each on 4 vCPUs (AMD EPYC).", "r²SCAN+rVV10 relaxation in VASP, 6 runs (99 to 103 atoms): 956 to 9,910 s each on 16 vCPUs (AMD EPYC, Intel Xeon).", "r²SCAN response to a field in VASP, 4 runs (99 to 103 atoms): 1,921 to 3,018 s each on 16 vCPUs (AMD EPYC, Intel Xeon).", "r²SCAN+rVV10 force constants in VASP, 4 runs (99 to 103 atoms): 1,419 to 3,666 s each on 16 vCPUs (AMD EPYC, Intel Xeon).", "r²SCAN+rVV10 elastic constants in VASP, 5 runs (99 to 103 atoms): 1,343 to 3,790 s each on 16 vCPUs (AMD EPYC).", "HSE06 levels in VASP, 4 runs (99 to 103 atoms): 202 to 295 s each on 16 vCPUs (AMD EPYC, Intel Xeon).", "r²SCAN optical spectrum in VASP, 4 runs (99 to 103 atoms): 735 to 1,474 s each on 16 vCPUs (AMD EPYC, Intel Xeon).", "r²SCAN response to a field in VASP (again, by damped steps, as the Born charges had missed their sum rule) (102 atoms): 8,177 s on 16 vCPUs (AMD EPYC).", "r²SCAN+rVV10 elastic constants in VASP, with no result: 7,487 s on 16 vCPUs (AMD EPYC)."]}